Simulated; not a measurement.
{"formula": "PbTaSbO6", "space_group": "P-31c", "property": "orbital make-up of the electronic states", "method": {"name": "r²SCAN, with Löwdin's projections of the states", "program": "our DFT code", "known_error": "In our tests on 61 crystals, our DFT code and VASP agreed within 0.05 eV on a centre and 1 point on a share nine times in ten, but another choice of orbitals often changes a share by 10 to 60% of itself, and typically moves a centre by 0.1 eV, or by 0.3 for an early metal's d and 0.7 for a metal's p."}, "notes": ["Our DFT code projects the states on free atoms' orbitals, made orthogonal by Löwdin's method, and our own script averages over energy, so counts and shares are approximate.", "A shell's centre is the mean energy of the middle 80% of its filled states, over all its element's atoms, and its marks are the means around their 10% and 90% points. Its count includes its share of the bonds, so a formally empty shell has one too.", "What a shell has below the lowest energy that is counted, as in the 2s bands of N, O and F, is left out, so its count can be short.", "Energies are from the valence-band top, and states are counted down to −12 eV, or −17 for Pb 6s and Sb 5s. A shell may have gaps between its marks, so its centre is a mean and needn't be a level. Weight in a distant band can pull a mark far out, and the centre too.", "The shares of the highest filled and the lowest empty state are means over any states that are degenerate with them. Those within 0.3 eV can differ, since a flatter band nearby can outweigh that state.", "The rest of the states lies in shells that aren't named, such as most elements' outer s, or in no orbital, as between the atoms. Most metals' empty p shells aren't projected on, so their neighbours' counts and shares take in part of that weight.", "These states are calculated without spin–orbit coupling, which would split Pb 6p, Sb 5p and Ta 5d.", "The remaining notes are on the crystal's structure and ground state.", "The gap in r²SCAN is typically 20 to 30% too narrow, by our tests."], "values": {"filled_shells": {"Pb 6s": {"electrons_per_atom": 1.9, "centre_eV": -5.44, "lower_mark_eV": -7.5, "upper_mark_eV": -0.7}, "Pb 6p": {"electrons_per_atom": 0.8, "centre_eV": -3.59, "lower_mark_eV": -5.6, "upper_mark_eV": -2.0}, "Ta 5d": {"electrons_per_atom": 2.3, "centre_eV": -4.32, "lower_mark_eV": -6.2, "upper_mark_eV": -2.4}, "Sb 5s": {"electrons_per_atom": 0.7, "centre_eV": -8.43, "lower_mark_eV": -8.8, "upper_mark_eV": -6.1}, "Sb 5p": {"electrons_per_atom": 1.0, "centre_eV": -5.29, "lower_mark_eV": -5.9, "upper_mark_eV": -3.2}, "O 2p": {"electrons_per_atom": 5.0, "centre_eV": -3.09, "lower_mark_eV": -6.0, "upper_mark_eV": -1.5}}, "shares_within_0.3_eV_of_the_valence_band_top_percent": {"O 2p": 74, "Pb 6s": 21, "Pb 6p": 1, "Sb 5p": 1, "the rest": 3}, "shares_within_0.3_eV_of_the_conduction_band_bottom_percent": {"Ta 5d": 40, "Sb 5s": 23, "O 2p": 14, "Pb 6p": 9, "the rest": 14}, "shares_of_the_highest_filled_state_percent": {"O 2p": 76, "Pb 6s": 21, "Sb 5p": 1, "the rest": 3}, "shares_of_the_lowest_empty_state_percent": {"Ta 5d": 39, "Sb 5s": 24, "Pb 6p": 12, "O 2p": 10, "the rest": 16}}, "structure": {"cell": {"a": 5.351, "c": 10.65}, "sites": [["Pb", "2b", 0, 0, 0], ["Ta", "2c", "1/3", "2/3", 0.25], ["Sb", "2d", "2/3", "1/3", 0.25], ["O", "12i", -0.0007, 0.3839, 0.147]], "relaxed_in": "r²SCAN", "starting_structure": "a calculated one from the Alexandria database"}, "ground_state": {"method": "r²SCAN", "program": "our DFT code", "energy_above_hull_meV_per_atom": 51, "magnetic_order": "none"}, "run_times": {"this_property": ["Our DFT code, r²SCAN single point with density of states (18 atoms, 108 k-points, 864-point k-mesh for the density of states): 24 s on 16 vCPUs (Intel Xeon)."]}}